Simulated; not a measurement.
{"formula": "CeMn2AsN", "space_group": "Cmcm", "property": "a calculation that gave no result", "of": {"calculation": "relaxation and ground state"}, "method": {"name": "r²SCAN", "program": "dft"}, "structure": {"cell": {"a": 3.684, "b": 10.967, "c": 7.132}, "sites": [["Ce", "4c", 0, 0.4591, 0.25], ["Mn", "8f", 0, 0.1641, 0.0555], ["As", "4c", 0, 0.7349, 0.25], ["N", "4a", 0, 0, 0]], "relaxed_in": null, "starting_structure": "a calculated one, made by putting other elements into a structure from the Materials Project or the Crystallography Open Database and relaxing it with the learned potential PET-OMat"}, "notes_on_the_results": {"notes": ["The electrons settled in another state when the bands were calculated."]}, "run_times": {"relaxation_and_ground_state": ["r²SCAN single point, 6 runs (10 atoms, spin-polarised): from 10 s (80 k-points) to 36 s (540 k-points) on 4 vCPUs, summing to 2.1 min.", "r²SCAN single point, 4 runs (20 atoms, spin-polarised, light settings): from 13 s (120 k-points) to 53 s (150 k-points) on 16 vCPUs, summing to 95 s.", "r²SCAN relaxation, 2 runs (10 atoms, spin-polarised): 51 s (240 k-points, 4 steps) and 94 s (300 k-points, 12 steps) on 4 vCPUs.", "r²SCAN single point, 4 runs (10 atoms, 240 k-points, spin-polarised, light settings): 2.4 to 2.9 min each on 4 vCPUs (Intel Xeon), summing to 11 min.", "r²SCAN single point, 15 runs (spin-polarised): from 25 s (10 atoms, 240 k-points, light settings) to 8.7 min (20 atoms, 270 k-points) on 16 vCPUs, summing to 28 min.", "r²SCAN relaxation, 6 runs (spin-polarised): from 4.8 min (20 atoms, 120 k-points, 7 steps) to 27 min (20 atoms, 270 k-points, 7 steps) on 16 vCPUs, summing to 57 min.", "r²SCAN single point with band energies, 4 runs (20 atoms, 270 k-points, bands at 218 k-points, spin-polarised): 2.8 to 7.2 min each on 16 vCPUs, summing to 19 min.", "r²SCAN single point with band energies (20 atoms, 270 k-points, bands at 218 k-points, spin-polarised): 15 min on 32 vCPUs (Intel Xeon).", "Together these used 37 vCPU-hours."]}}